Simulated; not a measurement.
{"formula": "Tl3OAt", "space_group": "P6_3/mmc", "property": "spin–orbit splittings at the band edges", "method": {"name": "r²SCAN with spin–orbit coupling", "program": "dft", "known_error": "In our tests on 11 semiconductors with no atom heavier than tellurium, r²SCAN's split-off energies were typically 5% under the measured ones (in Carrier and Wei, arXiv:cond-mat/0403409), while its gaps are usually too narrow, and its spin splittings have had only one test against measurement (Sakano et al., arXiv:1205.3005)."}, "notes": ["The bands, and so the gap, were made self-consistent with spin–orbit coupling, with no atom moved.", "The crystal has an inversion, which with time reversal keeps every level twofold, so no band's spins are split.", "The remaining notes are on the crystal's structure and ground state.", "Nearly all the compounds of At from which the hull is built are copies of like elements' compounds, so a missing competing phase is likelier than usual.", "Spin–orbit coupling, left out unless a result names it, is strong in At. In our r²SCAN tests it raised four astatides' formation energies by 0.2 eV per At atom, lowered KAtF₄'s by as much, and narrowed the astatides' gaps by up to 0.9 eV.", "The ground state's two gaps alone don't show whether spin–orbit coupling has inverted the bands.", "The gap in r²SCAN+rVV10 is typically 20 to 30% too narrow, by our tests.", "With spin–orbit coupling a gap in r²SCAN+rVV10 is usually too narrow, unless the bands are inverted, so it needn't be nearer the real one than the gap without."], "caution": "Some of these results are doubtful; see the notes after them.", "values": {"r²SCAN_gap_without_the_coupling_eV": 1.39, "r²SCAN_gap_with_the_coupling_eV": 1.1, "valence_top_at": "M", "conduction_bottom_at": "M", "valence_spin_splitting_meV": 0, "valence_spin_splitting_coefficient_α_eV_Å": 0, "conduction_spin_splitting_meV": 0, "conduction_spin_splitting_coefficient_α_eV_Å": 0}, "structure": {"cell": {"a": 7.251, "c": 6.414}, "sites": [["Tl", "6h", 0.8417, 0.6834, 0.25], ["O", "2a", 0, 0, 0], ["At", "2c", "1/3", "2/3", 0.25]], "relaxed_in": "r²SCAN+rVV10", "starting_structure": "a guess, made by putting other elements into another crystal's structure, with its cell estimated from like compounds, by learned potentials and a fit to DFT's volumes"}, "ground_state": {"method": "r²SCAN+rVV10", "program": "dft", "energy_above_hull_meV_per_atom": 0, "magnetic_order": "none"}, "notes_on_the_results": {"notes": ["In so narrow a gap the coupling may have inverted the bands, which this calculation doesn't check.", "Without the coupling, neither edge is a threefold level that lies clear of the other bands, so no split-off energy is given."]}, "run_times": {"this_property": ["r²SCAN single point, 2 runs (10 atoms): 11 s (4×4×4 k-mesh) and 16 s (150 k-points) on 4 vCPUs (Intel Xeon).", "r²SCAN single point with band energies, 2 runs (10 atoms, 4×4×4 k-mesh): 17 s (bands at 8 k-points) and 26 s (bands at 41 k-points) on 4 vCPUs (Intel Xeon).", "r²SCAN+SOC single point with band energies (10 atoms, 4×4×4 k-mesh, with a search for the band edges over many further k-points): 2.6 min on 16 vCPUs (Intel Xeon).", "Together these used 46 vCPU-minutes."]}}